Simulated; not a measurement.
{"stack_from_the_bottom_up": "Si-terminated CoSi2(111) | 7 atomic planes of Ta-terminated rock-salt TaN(111) | Si-terminated CoSi2(111)", "subject": "The electrical resistance and the adhesion of a thin crystalline layer between two conductors, as at the floor of a via in a chip's wiring.", "series": ["Conductors on both sides of 7 atomic planes of Ta-terminated rock-salt TaN(111) (what changes is the conductor, and with it the match of the lattices)", "Films of Ta-terminated rock-salt TaN(111) between two crystals of Si-terminated CoSi2(111) (what changes is the film's thickness)", "Liners between two crystals of Si-terminated CoSi2(111) (what changes is the liner, which is one sheet, a film of about 1 nm, or a few such films)"], "method": {"structure": "Plane-wave PAW r²SCAN in our DFT code, at 0 K, with a smooth cutoff centred on 510 eV and no spin–orbit coupling. The slab has 307 atoms and 110 Å², with vacuum beyond it and a dipole correction. Its crystals share one plane lattice, at which each bulk was relaxed along the normal. Each lead's outer planes keep that bulk's spacing, and the upper ones move as one block. The rest was relaxed with 8 k-points in the plane and 0.2 eV of Gaussian smearing, without spin.", "search": "The learned potentials PET-MAD-XS and PET-MAD proposed forms, in 855 relaxations and short anneals. Those varied each crystal's translation and twin, and the number of each lead's atoms at its face (by whole formula units), which come from or go to its bulk. The first, independent searches ended 0.00 and 0.03 J/m² over PET-MAD's lowest, and others went on from their forms, so a lower one may well exist. r²SCAN relaxed 4 forms, and the lowest that kept both leads' crystals whole is given. The faces, their terminations and orientation, and the repeat were chosen, and not searched. The interfaces were kept sharp, so mixing and reaction weren't tried. A separate search, which let N move, follows the structure.", "resistance": "Landauer transmission at zero bias between two semi-infinite perfect crystals, from plane-wave PAW DFT in our DFT code, in r²SCAN, PBEsol and LAK (the meta-GGA of Lebeda, Aschebrock and Kümmel), all on one structure. The junction's potential comes from a slab of 469 atoms, with about 15 Å or more of each crystal, k-points that span 38 Å or more, a Gaussian smearing of 0.1 eV and no search for lower electronic states. Each crystal's potential comes from a bulk run of its own. The plane waves fade out smoothly around 510 eV in r²SCAN, 480 eV in PBEsol and 570 eV in LAK. The conductance per area, G, is averaged over the electrons' energies at 300 K, with the atoms at rest, and is summed over 52 inequivalent k-points in r²SCAN, on a fixed mesh of 10×10. With G₁ and G₂ the perfect crystals' ballistic conductances, the specific resistance is 1/G − (1/G₁ + 1/G₂)/2, a formula that takes the arriving electrons' directions to be randomised. 1 fΩ m² is 10⁻¹⁵ Ω m².", "adhesion": "The work of adhesion parts two materials. A bare lead is left with a perfect, pure face, for which any atoms come from or go to its bulk, and a film stays on its other side. The stack has the same layers from both ends, so only its upper side was parted. When the TaN that is bared at TaN | upper CoSi2 was relaxed from its form in the stack, 2 N came out through its Ta plane. So that half was relaxed again with the film put back on its sites, and kept its ideal face. That one is used, and lies 0.73 J/m² over the first. Putting the film back can also undo a distortion inside it, whose energy is then in the work. Each half keeps the stack's plane lattice, and was shaken and relaxed by r²SCAN, with no search for reconstructions. The energies are single points with 16 k-points and 0.15 eV of smearing, extrapolated to none, each with a search for lower electronic states, which tries other magnetic orders in r²SCAN only. PBEsol and RPBE use r²SCAN's structures, scaled evenly to their own mean volume of the two leads."}, "checks_and_errors": {"resistance": "This method missed its lab check. On sharp joins of 27 pairs of elemental metals, the main method differed from the resistances measured in cold, mostly sputtered multilayers by a factor of 1.8 on average, with 16 too high, and several off by over threefold. A magnet counted by a quarter of the sum of its two spins' resistances. Without the 4 pairs that mix most in those samples the mean factor was 1.6. Where two pairs' measurements differ by over 75%, it ordered them rightly 83% of the time. Through a layer of h-BN it was many orders of magnitude under the one measurement, whose transferred sheet may not have been in clean contact. We found no usable measurement for a conducting liner, a residue or a compound's join. As a second code, SIESTA with TBtrans repeated 88 of our smaller junctions in PBEsol, on the same structures and by the same formula. Of those, 53 had a liner or residue, and 81 were drawn at random. It gave no result on 2 more. It hadn't finished 2 more. Our DFT code's whole resistance differed from SIESTA's by a median 1.9%, and by at most 17%.", "adhesion": "Works of adhesion missed our lab check, on 12 similar pairs, nearly all with Cu. Clean cells at 0 K differed from the measurements, most of which were made hot, by 99% of their size on average (10 too high).", "our_tests_of_these_stacks": "In 12 stacks, longer leads with refined k-points moved the resistance by under 4%, but by 9% through graphene. In eight, denser k-points moved the work by under 1%. Relaxing 4 Å more of each lead moved the work by up to 3%, and the resistance by up to 4% in six joins and by 5, 9 and 21% through three crystalline films. In 11 such stacks drawn at random, a search of twice the effort from another seed found a form over 0.01 J/m² lower once, by 0.08 J/m². The match matters more: Mo(001) | TiN(001) | Mo(001) had about three times the resistance and twice the adhesion with Mo[100] along TiN[110], atom for atom, as with their cube axes aligned, at 8:9 cells. ", "limits": "The film has no vacancies or grain boundaries, and its atoms are at rest, so it lacks a real film's own resistivity, and its resistance needn't rise with its thickness. A real liner is often amorphous, off its formula or oxidised. A small repeat has no widely spaced misfit dislocations, and fixes the crystals' orientation and strain. The given work keeps TaN's Ta face ideal, both in the stack and bare, though the bare face is only a local minimum. "}, "layers_in_r²SCAN": {"lower CoSi2": {"crystal": "fluorite", "surface_cells": 9, "principal_strains_in_the_plane_percent": [-0.2, -0.2], "strain_along_the_normal_percent": 0.2}, "TaN": {"crystal": "rock salt", "surface_cells": 13, "principal_strains_in_the_plane_percent": [0.4, 0.4], "height_from_its_lowest_atom_to_its_highest_A": 8.73, "mean_and_largest_distance_of_an_atom_from_its_crystal's_site_A": [0.28, 0.75], "least_angle_between_its_closest_rows_of_metal_or_Si_atoms_and_those_of_the_crystal_below_deg": 14}, "upper CoSi2": {"crystal": "fluorite", "surface_cells": 9, "principal_strains_in_the_plane_percent": [-0.2, -0.2], "strain_along_the_normal_percent": 0.2, "least_angle_between_its_closest_rows_of_metal_or_Si_atoms_and_those_of_the_crystal_below_deg": 14, "orientation": "the lower lead's"}, "atoms_added_to_the_lower_and_the_upper_lead's_perfect_face": [0, 0]}, "resistance": {"by_method": {"r²SCAN": {"specific_resistance_fOhm_m2": 6.05, "conductance_per_fOhm_m2": 0.1377, "perfect_crystal's_ballistic_conductance_per_fOhm_m2": 0.827, "percent_of_channels_reflected": 83.4, "change_in_the_resistance_on_every_other_k_point_percent": -0.4}, "PBEsol": {"specific_resistance_fOhm_m2": 5.43, "conductance_per_fOhm_m2": 0.151, "perfect_crystal's_ballistic_conductance_per_fOhm_m2": 0.84, "percent_of_channels_reflected": 82.0, "change_in_the_resistance_on_every_other_k_point_percent": -0.1}, "LAK": {"specific_resistance_fOhm_m2": 6.42, "conductance_per_fOhm_m2": 0.1308, "perfect_crystal's_ballistic_conductance_per_fOhm_m2": 0.818, "percent_of_channels_reflected": 84.0, "change_in_the_resistance_on_every_other_k_point_percent": -0.4}}, "range_across_methods_as_percent_of_their_mean": 16.6, "what_it_adds_to_a_via_of_10_by_10_nm_in_r²SCAN_ohm": 60.5}, "adhesion": {"TaN | upper CoSi2": {"work_of_adhesion_J_m2": {"r²SCAN": 4.13, "PBEsol": 4.12, "RPBE": 3.5}, "work_functions_of_the_parted_faces_in_r²SCAN_eV": {"lower half": 4.95, "upper half": 5.17}}}, "with_copper_for_comparison": {"Cu(111) | 7 atomic planes of Ta-terminated rock-salt TaN(111) | Cu(111)": {"specific_resistance_fOhm_m2": {"r²SCAN": 2.15, "PBEsol": 2.08, "LAK": 2.22}, "least_work_of_adhesion_J_m2": {"r²SCAN": 4.02, "PBEsol": 4.27, "RPBE": 3.26}, "notes": ["These values are for the TaN's ideal Ta face. The lowest form that we found with N moved out from beneath such a face (2 N at the lower face and 2 N at the upper face, where each plane has 9 sites) is 0.63 J/m² lower in r²SCAN (8% of the two interfaces' summed works). Its resistance in fΩ m² is 3.26 in r²SCAN, 3.02 in PBEsol and 3.39 in LAK. Parting that form where it has such N takes 3.08 and 3.06 J/m² in r²SCAN, counted to bare TaN that keeps the moved N, and not to the ideal bare face, which mostly lies higher. That form also has the other twin and another number of atoms at a conductor's face."]}}, "bonds_and_charges_in_r²SCAN": {"lower CoSi2 | TaN": {"spacing_of_the_two_first_layers_A": 1.97, "their_ranges_of_heights_A": [0.24, 0.9], "pairs_of_the_two_materials": {"Si-N": {"shortest_A": 3.29}, "Si-Ta": {"shortest_A": 2.43, "within_3.07_A": {"per_nm2": 25.5, "mean_A": 2.71}}, "Co-N": {"shortest_A": 3.3}, "Co-Ta": {"shortest_A": 2.69, "within_3.3_A": {"per_nm2": 20.1, "mean_A": 2.97}}}, "atoms_at_the_interface": {"lower CoSi2": {"Si": {"atoms": 9, "mean_bader_charge_e": -0.01}}, "TaN": {"Ta": {"atoms": 13, "mean_bader_charge_e": 1.3}}}}, "TaN | upper CoSi2": {"spacing_of_the_two_first_layers_A": 1.97, "their_ranges_of_heights_A": [0.8, 0.26], "pairs_of_the_two_materials": {"N-Si": {"shortest_A": 3.23}, "N-Co": {"shortest_A": 3.32}, "Ta-Si": {"shortest_A": 2.43, "within_3.07_A": {"per_nm2": 25.5, "mean_A": 2.71}}, "Ta-Co": {"shortest_A": 2.7, "within_3.3_A": {"per_nm2": 20.1, "mean_A": 2.97}}}, "atoms_at_the_interface": {"TaN": {"Ta": {"atoms": 13, "mean_bader_charge_e": 1.32}}, "upper CoSi2": {"Si": {"atoms": 9, "mean_bader_charge_e": -0.02}}}}, "the leads' deeper relaxed planes": {"lower CoSi2": {"Si": {"atoms": 27, "mean_bader_charge_e": 0.56}, "Co": {"atoms": 9, "mean_bader_charge_e": -1.17}}, "upper CoSi2": {"Si": {"atoms": 27, "mean_bader_charge_e": 0.56}, "Co": {"atoms": 9, "mean_bader_charge_e": -1.17}}}, "net_bader_charge_e_per_nm2": {"lower CoSi2": -5.1, "TaN": 10.3, "upper CoSi2": -5.2}}, "notes": ["These values are for the TaN's ideal Ta face. The lowest form that we found with N moved out from beneath such a face (3 N at the lower face and 3 N at the upper face, where each plane has 13 sites) is 0.27 J/m² lower in r²SCAN (3% of the two interfaces' summed works). Its resistance in fΩ m² is 4.69 in r²SCAN, 4.3 in PBEsol and 5 in LAK. Parting that form where it has such N takes 2.98 and 2.99 J/m² in r²SCAN, counted to bare TaN that keeps the moved N, and not to the ideal bare face, which mostly lies higher."], "structure": {"about": "The relaxed slab. Its first 54 atoms and its next 54 are perfect crystal, which the lower and the upper lead continue.", "cell_A": [[11.2537, 0.0, 0.0], [-5.6269, 9.746, 0.0], [0.0, 0.0, 47.0]], "atoms_A": [["Si", 3.751, 4.332, 11.117], ["Si", 1.876, 7.58, 11.117], ["Si", 5.627, 1.083, 11.117], ["Si", 7.502, 4.332, 11.117], ["Si", 5.627, 7.58, 11.117], ["Si", 9.378, 1.083, 11.117], ["Si", 0.0, 4.332, 11.117], ["Si", -1.876, 7.58, 11.117], ["Si", 1.876, 1.083, 11.117], ["Co", 3.751, 2.166, 10.345], ["Co", 1.876, 5.414, 10.345], ["Co", 0.0, 8.663, 10.345], ["Co", 7.502, 2.166, 10.345], ["Co", 5.627, 5.414, 10.345], ["Co", 3.751, 8.663, 10.345], ["Co", 0.0, 2.166, 10.345], ["Co", -1.876, 5.414, 10.345], ["Co", -3.751, 8.663, 10.345], ["Si", 5.627, 3.249, 9.574], ["Si", 3.751, 6.497, 9.574], ["Si", 7.502, 0.0, 9.574], ["Si", -1.876, 3.249, 9.574], ["Si", -3.751, 6.497, 9.574], ["Si", 0.0, 0.0, 9.574], ["Si", 1.876, 3.249, 9.574], ["Si", 0.0, 6.497, 9.574], ["Si", 3.751, 0.0, 9.574], ["Si", 1.876, 5.414, 8.043], ["Si", 0.0, 8.663, 8.043], ["Si", 3.751, 2.166, 8.043], ["Si", 5.627, 5.414, 8.043], ["Si", 3.751, 8.663, 8.043], ["Si", 7.502, 2.166, 8.043], ["Si", -1.876, 5.414, 8.043], ["Si", -3.751, 8.663, 8.043], ["Si", 0.0, 2.166, 8.043], ["Co", 1.876, 3.249, 7.272], ["Co", 0.0, 6.497, 7.272], ["Co", 3.751, 0.0, 7.272], ["Co", 5.627, 3.249, 7.272], ["Co", 3.751, 6.497, 7.272], ["Co", 7.502, 0.0, 7.272], ["Co", -1.876, 3.249, 7.272], ["Co", -3.751, 6.497, 7.272], ["Co", 0.0, 0.0, 7.272], ["Si", 3.751, 4.332, 6.5], ["Si", 1.876, 7.58, 6.5], ["Si", 5.627, 1.083, 6.5], ["Si", 7.502, 4.332, 6.5], ["Si", 5.627, 7.58, 6.5], ["Si", 9.378, 1.083, 6.5], ["Si", 0.0, 4.332, 6.5], ["Si", -1.876, 7.58, 6.5], ["Si", 1.876, 1.083, 6.5], ["Si", 6.129, 3.425, 34.795], ["Si", 4.254, 6.674, 34.795], ["Si", 8.005, 0.176, 34.795], ["Si", -1.373, 3.425, 34.795], ["Si", -3.249, 6.674, 34.795], ["Si", 0.502, 0.176, 34.795], ["Si", 2.378, 3.425, 34.795], ["Si", 0.502, 6.674, 34.795], ["Si", 4.254, 0.176, 34.795], ["Co", 4.254, 2.342, 35.566], ["Co", 2.378, 5.591, 35.566], ["Co", 0.502, 8.839, 35.566], ["Co", 8.005, 2.342, 35.566], ["Co", 6.129, 5.591, 35.566], ["Co", 4.254, 8.839, 35.566], ["Co", 0.502, 2.342, 35.566], ["Co", -1.373, 5.591, 35.566], ["Co", -3.249, 8.839, 35.566], ["Si", 4.254, 4.508, 36.338], ["Si", 2.378, 7.757, 36.338], ["Si", 6.129, 1.259, 36.338], ["Si", 8.005, 4.508, 36.338], ["Si", 6.129, 7.757, 36.338], ["Si", 9.881, 1.259, 36.338], ["Si", 0.502, 4.508, 36.338], ["Si", -1.373, 7.757, 36.338], ["Si", 2.378, 1.259, 36.338], ["Si", 8.005, 2.342, 37.868], ["Si", 6.129, 5.591, 37.868], ["Si", 4.254, 8.839, 37.868], ["Si", 0.502, 2.342, 37.868], ["Si", -1.373, 5.591, 37.868], ["Si", -3.249, 8.839, 37.868], ["Si", 4.254, 2.342, 37.868], ["Si", 2.378, 5.591, 37.868], ["Si", 0.502, 8.839, 37.868], ["Co", 6.129, 1.259, 38.64], ["Co", 4.254, 4.508, 38.64], ["Co", 2.378, 7.757, 38.64], ["Co", 9.881, 1.259, 38.64], ["Co", 8.005, 4.508, 38.64], ["Co", 6.129, 7.757, 38.64], ["Co", 2.378, 1.259, 38.64], ["Co", 0.502, 4.508, 38.64], ["Co", -1.373, 7.757, 38.64], ["Si", 6.129, 3.425, 39.412], ["Si", 4.254, 6.674, 39.412], ["Si", 8.005, 0.176, 39.412], ["Si", -1.373, 3.425, 39.412], ["Si", -3.249, 6.674, 39.412], ["Si", 0.502, 0.176, 39.412], ["Si", 2.378, 3.425, 39.412], ["Si", 0.502, 6.674, 39.412], ["Si", 4.254, 0.176, 39.412], ["Si", 7.531, 2.0, 17.111], ["Si", 5.72, 5.144, 17.15], ["Si", 3.53, 8.669, 17.188], ["Si", -0.012, 2.243, 16.947], ["Si", -1.737, 5.586, 17.081], ["Si", -4.038, 8.725, 17.15], ["Si", 3.82, 2.059, 17.153], ["Si", 1.948, 5.516, 17.104], ["Si", 0.059, 8.742, 17.176], ["Co", 1.839, 9.707, 16.268], ["Co", 5.634, 3.112, 16.481], ["Co", 3.908, 6.425, 16.774], ["Co", 11.067, 0.091, 16.633], ["Co", -1.876, 3.366, 16.646], ["Co", 7.48, 6.503, 16.861], ["Co", -2.035, 9.664, 16.758], ["Co", 1.921, 3.254, 16.517], ["Co", 0.095, 6.527, 16.471], ["Si", 9.305, 1.127, 15.629], ["Si", 7.511, 4.32, 15.707], ["Si", 5.6, 7.584, 15.738], ["Si", 1.845, 1.068, 15.701], ["Si", 0.032, 4.383, 15.644], ["Si", -1.879, 7.599, 15.722], ["Si", 5.56, 0.995, 15.646], ["Si", 3.803, 4.298, 15.687], ["Si", 1.941, 7.555, 15.634], ["Si", 5.628, 3.213, 14.16], ["Si", 3.782, 6.472, 14.243], ["Si", 7.494, -0.009, 14.035], ["Si", -1.876, 3.28, 14.209], ["Si", -3.762, 6.499, 14.285], ["Si", 11.21, 0.016, 14.215], ["Si", 1.887, 3.248, 14.178], ["Si", 0.018, 6.511, 14.148], ["Si", -1.918, 9.728, 14.221], ["Co", 5.569, 1.048, 13.401], ["Co", 3.762, 4.338, 13.436], ["Co", 1.93, 7.541, 13.398], ["Co", 9.374, 1.133, 13.399], ["Co", 7.496, 4.354, 13.46], ["Co", 5.634, 7.586, 13.493], ["Co", 1.855, 1.065, 13.454], ["Co", 0.0, 4.329, 13.419], ["Co", -1.9, 7.572, 13.473], ["Si", 7.466, 2.183, 12.64], ["Si", 5.634, 5.431, 12.644], ["Si", 3.782, 8.682, 12.637], ["Si", 0.011, 2.172, 12.642], ["Si", -1.884, 5.42, 12.644], ["Si", -3.763, 8.653, 12.641], ["Si", 3.719, 2.169, 12.643], ["Si", 1.882, 5.389, 12.635], ["Si", -0.004, 8.622, 12.635], ["Ta", 4.579, 0.474, 19.201], ["Ta", 1.723, 1.361, 18.686], ["Ta", 9.549, 1.933, 18.975], ["Ta", 6.429, 2.869, 19.2], ["Ta", 3.468, 4.101, 18.661], ["Ta", 0.229, 4.252, 18.55], ["Ta", -2.577, 5.131, 19.322], ["Ta", 5.772, 5.938, 19.45], ["Ta", 2.82, 6.867, 19.26], ["Ta", -0.201, 7.202, 19.198], ["Ta", -3.127, 8.026, 19.31], ["Ta", 5.058, 8.855, 19.209], ["Ta", 1.838, 9.646, 19.098], ["N", 4.988, 2.205, 20.582], ["N", 1.807, 3.276, 19.812], ["N", -1.177, 3.691, 20.024], ["N", 7.076, 4.411, 20.54], ["N", 3.886, 5.392, 20.396], ["N", 1.165, 6.365, 20.621], ["N", -1.879, 6.835, 20.576], ["N", 6.415, 7.813, 20.559], ["N", 3.187, 8.48, 20.574], ["N", 0.225, 9.097, 20.556], ["N", 2.823, 0.132, 20.404], ["N", 0.013, 0.984, 19.986], ["N", 7.873, 1.614, 20.455], ["Ta", 6.213, 0.998, 21.999], ["Ta", 3.026, 2.013, 21.489], ["Ta", 0.22, 2.653, 21.222], ["Ta", 8.611, 3.27, 21.634], ["Ta", 5.237, 4.148, 21.564], ["Ta", 2.221, 4.692, 21.517], ["Ta", -0.626, 5.384, 21.539], ["Ta", 7.549, 6.286, 21.645], ["Ta", 4.551, 7.144, 21.627], ["Ta", 1.371, 7.996, 22.013], ["Ta", -1.366, 8.668, 22.011], ["Ta", -4.627, 9.627, 21.636], ["Ta", 9.495, 0.486, 21.576], ["N", 6.665, 2.92, 22.909], ["N", 3.651, 3.678, 23.002], ["N", 0.763, 4.745, 23.083], ["N", -2.43, 5.123, 22.966], ["N", 5.83, 5.788, 22.977], ["N", 2.867, 6.65, 22.951], ["N", -0.322, 7.018, 22.823], ["N", -3.276, 8.068, 22.936], ["N", 4.995, 8.832, 22.98], ["N", 7.883, 0.012, 22.84], ["N", 4.263, 0.907, 22.799], ["N", 1.784, 1.17, 23.129], ["N", 9.374, 1.999, 23.133], ["Ta", 7.76, 1.542, 24.414], ["Ta", 5.027, 2.153, 24.37], ["Ta", 1.762, 3.113, 23.906], ["Ta", -0.98, 3.767, 23.91], ["Ta", 6.986, 4.423, 24.419], ["Ta", 4.082, 5.443, 24.317], ["Ta", 1.079, 6.343, 24.366], ["Ta", -1.809, 6.967, 24.315], ["Ta", 6.313, 7.571, 24.278], ["Ta", 2.974, 8.462, 24.329], ["Ta", 0.195, 9.169, 24.673], ["Ta", 3.039, 0.015, 24.35], ["Ta", -0.196, 1.037, 23.937], ["N", 8.652, 3.349, 25.267], ["N", 5.163, 3.968, 25.543], ["N", 2.283, 4.824, 25.369], ["N", -0.712, 5.508, 25.454], ["N", 7.664, 6.195, 25.369], ["N", 4.444, 7.372, 25.362], ["N", 1.516, 8.232, 25.982], ["N", -1.415, 8.572, 25.88], ["N", -4.455, 9.39, 25.325], ["N", 9.281, 0.42, 25.521], ["N", 6.078, 1.157, 26.076], ["N", 3.24, 1.806, 25.602], ["N", 0.28, 2.654, 25.363], ["Ta", 9.864, 2.139, 26.657], ["Ta", 6.2, 3.047, 27.228], ["Ta", 3.406, 3.68, 26.802], ["Ta", 0.568, 4.384, 26.82], ["Ta", -2.552, 4.901, 26.739], ["Ta", 5.696, 5.893, 26.481], ["Ta", 2.824, 6.727, 26.669], ["Ta", -0.19, 7.22, 26.924], ["Ta", -3.323, 7.967, 26.604], ["Ta", 5.102, 8.969, 26.596], ["Ta", 7.667, 0.146, 27.248], ["Ta", 4.39, 0.448, 27.282], ["Ta", 1.481, 1.328, 26.742], ["Si", 0.423, 2.474, 28.749], ["Si", -3.337, 9.075, 28.782], ["Si", -1.248, 5.547, 28.806], ["Si", 8.191, 2.392, 28.696], ["Si", 4.056, 8.602, 28.765], ["Si", 6.42, 5.537, 28.774], ["Si", 4.341, 2.442, 28.944], ["Si", 0.41, 8.858, 28.956], ["Si", 2.243, 5.412, 28.745], ["Co", 0.492, 4.473, 29.654], ["Co", 2.422, 1.435, 29.289], ["Co", -1.501, 7.84, 29.249], ["Co", 8.118, 4.455, 29.481], ["Co", 9.889, 1.063, 29.145], ["Co", 6.123, 7.742, 29.075], ["Co", 4.393, 4.609, 29.133], ["Co", 6.191, 1.29, 29.387], ["Co", 2.201, 7.636, 29.302], ["Si", -1.346, 3.33, 30.286], ["Si", 0.506, 0.195, 30.174], ["Si", -3.237, 6.686, 30.214], ["Si", 6.219, 3.456, 30.252], ["Si", 8.018, 0.134, 30.207], ["Si", 4.233, 6.651, 30.184], ["Si", 2.42, 3.49, 30.278], ["Si", 4.225, 0.23, 30.237], ["Si", 0.41, 6.647, 30.286], ["Si", 2.38, 1.301, 31.715], ["Si", -1.405, 7.783, 31.706], ["Si", 0.503, 4.506, 31.885], ["Si", 9.881, 1.216, 31.685], ["Si", 6.128, 7.756, 31.626], ["Si", 8.041, 4.503, 31.784], ["Si", 6.15, 1.269, 31.734], ["Si", 2.343, 7.731, 31.702], ["Si", 4.297, 4.528, 31.677], ["Co", 2.442, 3.456, 32.506], ["Co", 4.248, 0.194, 32.467], ["Co", 0.455, 6.706, 32.515], ["Co", -1.366, 3.357, 32.521], ["Co", 0.519, 0.17, 32.416], ["Co", -3.268, 6.693, 32.462], ["Co", 6.13, 3.438, 32.488], ["Co", 8.02, 0.154, 32.459], ["Co", 4.258, 6.688, 32.424], ["Si", 0.548, 2.323, 33.278], ["Si", -3.25, 8.848, 33.271], ["Si", -1.402, 5.575, 33.279], ["Si", 7.99, 2.317, 33.273], ["Si", 4.274, 8.834, 33.268], ["Si", 6.123, 5.609, 33.271], ["Si", 4.279, 2.34, 33.28], ["Si", 0.498, 8.865, 33.268], ["Si", 2.379, 5.632, 33.275]]}, "forms_with_N_moved_into_an_interface": {"method": "A separate search moved N from the plane just beneath either Ta face into the interface, and left vacancies. An N counts as moved if it ends beyond the outer Ta plane's mean height. In 225 relaxations, the learned potentials PET-MAD-XS and PET-MAD varied how many moved, their places and the crystals' translation. r²SCAN relaxed their lowest form for 4 counts of moved N. The share between the two faces is the potentials' choice, and an energy covers both. N wasn't taken from deeper planes or dissolved in a neighbour, so a lower form may well exist, and no barrier was calculated. The single points, transmissions and partings are made as for the given form, and the last two only where this one is lower.", "r²SCAN_energy_over_the_lowest_ideal_form_on_the_relaxations'_k_points_J_m2": {"0 N at the lower face and 1 at the upper": 0.07, "3 N at the lower face and 2 at the upper": -0.23, "3 N at the lower face and 3 at the upper": -0.26, "4 N at the lower face and 3 at the upper": -0.09}, "the_lowest": {"form": "At lower CoSi2 | TaN, 3 N, for a plane's 13, lie 1.0 to 1.1 Å beyond the mean height of the TaN's outer Ta plane, and 1.8 to 1.9 Å from the nearest atom (Si) of the other material. At TaN | upper CoSi2, 3 N, for a plane's 13, lie 1.0 to 1.1 Å beyond the mean height of the TaN's outer Ta plane, and 1.8 to 1.9 Å from the nearest atom (Si) of the other material.", "single_point_energy_over_the_given_form_J_m2": {"r²SCAN": -0.27, "PBEsol": -0.24, "RPBE": -0.23}, "specific_resistance_fOhm_m2": {"r²SCAN": 4.69, "PBEsol": 4.3, "LAK": 5.0}, "work_of_adhesion_with_the_moved_N_left_on_the_TaN_J_m2": {"lower CoSi2 | TaN": {"r²SCAN": 2.98, "PBEsol": 3.2, "RPBE": 2.39}, "TaN | upper CoSi2": {"r²SCAN": 2.99, "PBEsol": 3.19, "RPBE": 2.4}}, "notes": ["Its work is counted to a bare face that keeps that N, whereas the given form's is counted to the ideal one. So it can be the smaller though this stack is lower, and a cut that takes the N from the TaN wasn't tried.", "The TaN's distortion and the other material's face can change too, so the changes in energy and resistance needn't be the moved N's alone."], "structure": {"about": "The relaxed slab. Its first 54 atoms and its next 54 are perfect crystal, which the lower and the upper lead continue.", "cell_A": [[11.2537, 0.0, 0.0], [-5.6269, 9.746, 0.0], [0.0, 0.0, 47.0]], "atoms_A": [["Si", 3.751, 4.332, 11.117], ["Si", 1.876, 7.58, 11.117], ["Si", 5.627, 1.083, 11.117], ["Si", 7.502, 4.332, 11.117], ["Si", 5.627, 7.58, 11.117], ["Si", 9.378, 1.083, 11.117], ["Si", 0.0, 4.332, 11.117], ["Si", -1.876, 7.58, 11.117], ["Si", 1.876, 1.083, 11.117], ["Co", 3.751, 2.166, 10.345], ["Co", 1.876, 5.414, 10.345], ["Co", 0.0, 8.663, 10.345], ["Co", 7.502, 2.166, 10.345], ["Co", 5.627, 5.414, 10.345], ["Co", 3.751, 8.663, 10.345], ["Co", 0.0, 2.166, 10.345], ["Co", -1.876, 5.414, 10.345], ["Co", -3.751, 8.663, 10.345], ["Si", 5.627, 3.249, 9.574], ["Si", 3.751, 6.497, 9.574], ["Si", 7.502, 0.0, 9.574], ["Si", -1.876, 3.249, 9.574], ["Si", -3.751, 6.497, 9.574], ["Si", 0.0, 0.0, 9.574], ["Si", 1.876, 3.249, 9.574], ["Si", 0.0, 6.497, 9.574], ["Si", 3.751, 0.0, 9.574], ["Si", 1.876, 5.414, 8.043], ["Si", 0.0, 8.663, 8.043], ["Si", 3.751, 2.166, 8.043], ["Si", 5.627, 5.414, 8.043], ["Si", 3.751, 8.663, 8.043], ["Si", 7.502, 2.166, 8.043], ["Si", -1.876, 5.414, 8.043], ["Si", -3.751, 8.663, 8.043], ["Si", 0.0, 2.166, 8.043], ["Co", 1.876, 3.249, 7.272], ["Co", 0.0, 6.497, 7.272], ["Co", 3.751, 0.0, 7.272], ["Co", 5.627, 3.249, 7.272], ["Co", 3.751, 6.497, 7.272], ["Co", 7.502, 0.0, 7.272], ["Co", -1.876, 3.249, 7.272], ["Co", -3.751, 6.497, 7.272], ["Co", 0.0, 0.0, 7.272], ["Si", 3.751, 4.332, 6.5], ["Si", 1.876, 7.58, 6.5], ["Si", 5.627, 1.083, 6.5], ["Si", 7.502, 4.332, 6.5], ["Si", 5.627, 7.58, 6.5], ["Si", 9.378, 1.083, 6.5], ["Si", 0.0, 4.332, 6.5], ["Si", -1.876, 7.58, 6.5], ["Si", 1.876, 1.083, 6.5], ["Si", 4.387, 6.646, 34.949], ["Si", 8.139, 0.149, 34.949], ["Si", 6.263, 3.397, 34.949], ["Si", -3.115, 6.646, 34.949], ["Si", 0.636, 0.149, 34.949], ["Si", -1.24, 3.397, 34.949], ["Si", 0.636, 6.646, 34.949], ["Si", 4.387, 0.149, 34.949], ["Si", 2.512, 3.397, 34.949], ["Co", 2.512, 5.563, 35.72], ["Co", 0.636, 8.812, 35.72], ["Co", 4.387, 2.314, 35.72], ["Co", 6.263, 5.563, 35.72], ["Co", 4.387, 8.812, 35.72], ["Co", 8.139, 2.314, 35.72], ["Co", -1.24, 5.563, 35.72], ["Co", -3.115, 8.812, 35.72], ["Co", 0.636, 2.314, 35.72], ["Si", 2.512, 7.729, 36.492], ["Si", 6.263, 1.232, 36.492], ["Si", 4.387, 4.48, 36.492], ["Si", 6.263, 7.729, 36.492], ["Si", 10.014, 1.232, 36.492], ["Si", 8.139, 4.48, 36.492], ["Si", -1.24, 7.729, 36.492], ["Si", 2.512, 1.232, 36.492], ["Si", 0.636, 4.48, 36.492], ["Si", 6.263, 5.563, 38.022], ["Si", 4.387, 8.812, 38.022], ["Si", 8.139, 2.314, 38.022], ["Si", -1.24, 5.563, 38.022], ["Si", -3.115, 8.812, 38.022], ["Si", 0.636, 2.314, 38.022], ["Si", 2.512, 5.563, 38.022], ["Si", 0.636, 8.812, 38.022], ["Si", 4.387, 2.314, 38.022], ["Co", 4.387, 4.48, 38.794], ["Co", 2.512, 7.729, 38.794], ["Co", 6.263, 1.232, 38.794], ["Co", 8.139, 4.48, 38.794], ["Co", 6.263, 7.729, 38.794], ["Co", 10.014, 1.232, 38.794], ["Co", 0.636, 4.48, 38.794], ["Co", -1.24, 7.729, 38.794], ["Co", 2.512, 1.232, 38.794], ["Si", 4.387, 6.646, 39.566], ["Si", 8.139, 0.149, 39.566], ["Si", 6.263, 3.397, 39.566], ["Si", -3.115, 6.646, 39.566], ["Si", 0.636, 0.149, 39.566], ["Si", -1.24, 3.397, 39.566], ["Si", 0.636, 6.646, 39.566], ["Si", 4.387, 0.149, 39.566], ["Si", 2.512, 3.397, 39.566], ["Si", 7.4, 2.247, 17.211], ["Si", 5.9, 5.453, 17.3], ["Si", 3.847, 8.505, 17.122], ["Si", -0.291, 2.136, 17.162], ["Si", -1.834, 5.118, 17.216], ["Si", -3.583, 8.717, 16.947], ["Si", 3.555, 2.218, 16.933], ["Si", 1.804, 5.43, 17.233], ["Si", -0.004, 8.823, 17.113], ["Co", 7.536, 0.0, 16.521], ["Co", 5.517, 3.361, 16.539], ["Co", 3.793, 6.368, 16.818], ["Co", -5.574, 9.656, 16.685], ["Co", 9.243, 3.133, 16.309], ["Co", -3.496, 6.499, 16.549], ["Co", 3.793, 0.127, 16.379], ["Co", 1.659, 3.262, 16.669], ["Co", -0.028, 6.533, 16.78], ["Si", 9.414, 0.977, 15.646], ["Si", 7.456, 4.342, 15.656], ["Si", 5.733, 7.485, 15.764], ["Si", 1.768, 1.119, 15.673], ["Si", -0.097, 4.322, 15.673], ["Si", -1.744, 7.649, 15.631], ["Si", 5.693, 1.165, 15.675], ["Si", 3.616, 4.358, 15.686], ["Si", 1.876, 7.532, 15.749], ["Si", 5.599, 3.285, 14.187], ["Si", 3.761, 6.479, 14.272], ["Si", 7.497, -0.001, 14.19], ["Si", 9.35, 3.225, 14.078], ["Si", -3.687, 6.489, 14.196], ["Si", 5.631, 9.703, 14.232], ["Si", 1.81, 3.26, 14.223], ["Si", 0.013, 6.49, 14.244], ["Si", 3.764, 0.028, 14.111], ["Co", 5.648, 1.114, 13.416], ["Co", 3.693, 4.334, 13.448], ["Co", 1.892, 7.555, 13.489], ["Co", 9.405, 1.025, 13.404], ["Co", 7.468, 4.345, 13.399], ["Co", 5.639, 7.54, 13.5], ["Co", 1.842, 1.092, 13.437], ["Co", -0.021, 4.357, 13.421], ["Co", -1.832, 7.594, 13.404], ["Si", 7.523, 2.158, 12.635], ["Si", 5.583, 5.409, 12.641], ["Si", 3.761, 8.609, 12.645], ["Si", -0.01, 2.178, 12.636], ["Si", -1.888, 5.428, 12.633], ["Si", -3.752, 8.654, 12.652], ["Si", 3.735, 2.175, 12.645], ["Si", 1.858, 5.425, 12.632], ["Si", 0.042, 8.675, 12.643], ["Ta", -0.046, 5.147, 19.179], ["Ta", -3.231, 5.877, 19.314], ["Ta", 5.01, 6.633, 19.383], ["Ta", 2.085, 7.345, 19.218], ["Ta", -1.083, 8.073, 19.271], ["Ta", -4.005, 8.887, 19.496], ["Ta", 4.344, 9.718, 19.393], ["Ta", 6.975, 0.583, 19.301], ["Ta", 3.906, 1.288, 19.389], ["Ta", 0.904, 2.125, 19.32], ["Ta", 9.12, 2.98, 19.117], ["Ta", 6.052, 3.538, 19.302], ["Ta", 3.032, 4.283, 19.207], ["N", 0.36, 6.826, 20.496], ["N", -2.934, 7.6, 18.265], ["N", 5.55, 8.355, 20.624], ["N", 2.633, 9.147, 18.271], ["N", 5.172, 0.045, 20.551], ["N", 2.149, 0.851, 20.627], ["N", -0.914, 1.762, 20.564], ["N", 7.387, 2.408, 20.57], ["N", 4.42, 3.012, 18.251], ["N", 1.218, 3.871, 20.482], ["N", -1.726, 4.571, 20.525], ["N", 6.4, 5.34, 20.593], ["N", 3.311, 6.065, 20.508], ["Ta", 1.676, 5.495, 21.782], ["Ta", -1.484, 6.442, 21.627], ["Ta", 6.958, 7.13, 21.822], ["Ta", 3.725, 7.965, 21.648], ["Ta", 0.983, 8.65, 21.631], ["Ta", -2.23, 9.212, 21.829], ["Ta", 0.321, 0.414, 21.806], ["Ta", 8.555, 0.988, 21.666], ["Ta", 5.494, 1.951, 21.68], ["Ta", 2.72, 2.665, 21.635], ["Ta", -0.471, 3.338, 21.951], ["Ta", 7.823, 4.205, 21.815], ["Ta", 4.652, 4.7, 21.649], ["N", 2.106, 7.319, 23.044], ["N", -0.769, 8.114, 23.016], ["N", -4.133, 8.902, 23.08], ["N", 4.27, 9.614, 23.066], ["N", 6.883, 0.615, 23.033], ["N", 3.869, 1.363, 22.999], ["N", 1.019, 2.075, 22.985], ["N", 8.908, 2.862, 23.05], ["N", 6.033, 3.657, 23.022], ["N", 3.043, 4.39, 23.101], ["N", -0.161, 5.209, 22.947], ["N", -2.954, 5.767, 23.118], ["N", 5.096, 6.587, 22.965], ["Ta", 3.487, 6.276, 24.417], ["Ta", 0.316, 6.772, 24.251], ["Ta", -2.644, 7.639, 24.114], ["Ta", 5.419, 8.311, 24.43], ["Ta", 2.645, 9.026, 24.385], ["Ta", 5.211, 0.243, 24.399], ["Ta", 2.191, 0.817, 24.259], ["Ta", -0.885, 1.764, 24.237], ["Ta", 7.156, 2.327, 24.434], ["Ta", 4.414, 3.011, 24.418], ["Ta", 1.181, 3.847, 24.243], ["Ta", -1.631, 4.535, 24.439], ["Ta", 6.463, 5.481, 24.284], ["N", 3.719, 7.965, 27.814], ["N", 0.752, 8.569, 25.496], ["N", -2.201, 9.214, 25.501], ["N", 0.363, 0.38, 25.438], ["N", 8.594, 1.186, 25.514], ["N", 5.506, 1.829, 27.794], ["N", 2.589, 2.622, 25.441], ["N", -0.18, 3.377, 27.8], ["N", 7.779, 4.15, 25.57], ["N", 4.828, 4.912, 25.557], ["N", 1.739, 5.636, 25.472], ["N", -1.389, 6.405, 25.54], ["N", 6.921, 7.105, 25.583], ["Ta", 5.107, 6.693, 26.859], ["Ta", 2.087, 7.439, 26.764], ["Ta", -0.98, 7.997, 26.948], ["Ta", -4.018, 8.851, 26.745], ["Ta", 4.233, 9.689, 26.677], ["Ta", 6.79, 0.648, 26.764], ["Ta", 3.795, 1.258, 26.672], ["Ta", 0.891, 2.089, 26.57], ["Ta", 9.222, 2.903, 26.794], ["Ta", 6.054, 3.631, 26.847], ["Ta", 3.129, 4.344, 26.683], ["Ta", 0.116, 5.1, 26.752], ["Ta", -3.069, 5.829, 26.886], ["Si", -1.281, 5.859, 28.849], ["Si", 0.468, 2.26, 29.118], ["Si", -2.824, 8.841, 28.903], ["Si", 6.336, 5.548, 28.832], ["Si", 8.143, 2.154, 28.952], ["Si", 4.584, 8.759, 29.132], ["Si", 2.239, 5.524, 28.765], ["Si", 4.292, 2.473, 28.943], ["Si", 0.739, 8.73, 28.855], ["Co", -1.104, 7.844, 29.756], ["Co", 0.382, 4.478, 29.516], ["Co", 2.46, 1.322, 29.381], ["Co", 6.48, 7.716, 29.397], ["Co", 8.167, 4.444, 29.286], ["Co", 9.973, 1.104, 29.685], ["Co", 2.622, 7.616, 29.527], ["Co", 4.346, 4.609, 29.247], ["Co", 6.23, 1.231, 29.544], ["Si", -3.018, 6.655, 30.393], ["Si", -1.371, 3.328, 30.434], ["Si", 0.744, 0.112, 30.392], ["Si", 4.523, 6.619, 30.38], ["Si", 6.263, 3.445, 30.316], ["Si", 8.073, 0.066, 30.39], ["Si", 0.683, 6.635, 30.41], ["Si", 2.406, 3.492, 30.302], ["Si", 4.352, 0.254, 30.42], ["Si", 0.572, 4.489, 31.87], ["Si", 2.508, 1.275, 31.833], ["Si", -1.211, 7.752, 31.987], ["Si", 8.126, 4.487, 31.821], ["Si", 10.002, 1.203, 31.954], ["Si", 6.329, 7.718, 31.842], ["Si", 4.378, 4.498, 31.794], ["Si", 6.268, 1.233, 31.875], ["Si", 2.54, 7.692, 31.879], ["Co", 0.671, 6.632, 32.667], ["Co", 2.5, 3.437, 32.566], ["Co", 4.36, 0.206, 32.662], ["Co", -3.094, 6.62, 32.645], ["Co", -1.283, 3.383, 32.662], ["Co", 0.67, 0.14, 32.629], ["Co", 4.446, 6.643, 32.617], ["Co", 6.246, 3.423, 32.576], ["Co", 8.118, 0.117, 32.649], ["Si", -1.226, 5.55, 33.432], ["Si", 0.637, 2.323, 33.413], ["Si", -3.105, 8.799, 33.43], ["Si", 6.281, 5.552, 33.433], ["Si", 8.097, 2.303, 33.422], ["Si", 4.404, 8.803, 33.42], ["Si", 2.555, 5.568, 33.424], ["Si", 4.378, 2.368, 33.421], ["Si", 0.616, 8.819, 33.43]]}}}, "run_times": ["r²SCAN relaxation of a bulk crystal, in our DFT code, 2 runs (2 to 3 atoms): 5 to 6 s each on 8 vCPUs (AMD EPYC).", "r²SCAN relaxation of the bulk crystals on their common plane lattice, in our DFT code (3 atoms): 35 s on 16 vCPUs (AMD EPYC).", "search for the stack's forms with the learned potentials PET-MAD-XS and PET-MAD, 4 runs (307 atoms): 1,945 to 3,139 s each on 32 vCPUs (AMD EPYC, Intel Xeon).", "r²SCAN relaxation of the stack, in our DFT code, 5 runs (307 atoms): 79 to 115 s each on one H100.", "r²SCAN relaxation of the stack, in our DFT code, 3 runs (307 to 310 atoms): 78 to 107 s each on one H200.", "r²SCAN single point of a strained bulk crystal, in our DFT code (3 atoms): 25 s on 16 vCPUs (AMD EPYC).", "r²SCAN single point, in our DFT code, 2 runs (108 to 307 atoms): 39 to 184 s each on one H200.", "r²SCAN relaxation of one of the parted halves, in our DFT code, 2 runs (108 to 199 atoms): 15 to 90 s each on one H200.", "r²SCAN relaxation of one of the parted halves, in our DFT code, 5 runs (108 to 199 atoms): 12 to 92 s each on one H100.", "r²SCAN single point, in our DFT code, 6 runs (108 to 307 atoms): 41 to 220 s each on one H100.", "PBEsol relaxation of a bulk crystal, in our DFT code (3 atoms): 8 s on 8 vCPUs (AMD EPYC).", "PBEsol single point, in our DFT code, 6 runs (108 to 307 atoms): 26 to 119 s each on one H100.", "RPBE relaxation of a bulk crystal, in our DFT code (3 atoms): 11 s on 8 vCPUs (AMD EPYC).", "RPBE single point, in our DFT code, 6 runs (108 to 307 atoms): 28 to 112 s each on one H100.", "PBEsol single point, in our DFT code, 2 runs (108 to 307 atoms): 26 to 103 s each on one H200.", "RPBE single point, in our DFT code, 2 runs (108 to 307 atoms): 30 to 106 s each on one H200.", "r²SCAN transmission in our DFT code (469 atoms): 239 s on one H200.", "PBEsol transmission in our DFT code (469 atoms): 199 s on one H200.", "LAK transmission in our DFT code (469 atoms): 275 s on one H200.", "search for forms with N moved into an interface with the learned potentials PET-MAD-XS and PET-MAD (307 atoms): 1,313 s on 32 vCPUs (AMD EPYC).", "r²SCAN transmission in our DFT code (469 atoms): 257 s on one H100.", "PBEsol transmission in our DFT code (469 atoms): 236 s on one H100.", "LAK transmission in our DFT code (469 atoms): 544 s on one H100."]}